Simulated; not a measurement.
{"formula": "Li3Sr2Br7", "space_group": "Cmc2_1", "property": "Bader charges", "method": {"name": "r²SCAN+rVV10, with Bader's analysis of the density", "program": "our DFT code", "known_error": "In our tests on over 100 crystals, our DFT code's and VASP's mean charges of an element differed by 0.01 e in the median, and by about 0.3 e at most, in perchlorates, where our DFT code's match a calculation with all the electrons."}, "notes": ["A Bader charge is not an oxidation state: in a salt it's usually smaller, and in an alloy it also counts how the atoms share the space.", "Our own script averages the atoms' charges, and gives any maximum of the density on a bond between two like atoms of a non-metal or metalloid to those atoms.", "The remaining notes are on the crystal's structure and ground state.", "The gap of a halide in r²SCAN+rVV10 is typically 25 to 35% too narrow, by our tests."], "structure": {"cell": {"a": 26.584, "b": 7.33, "c": 7.273}, "sites": [["Li", "4a", 0, 0.2272, 0], ["Li", "8b", 0.2155, 0.3045, 0.026], ["Sr", "8b", 0.105, 0.2388, 0.5085], ["Br", "4a", 0, 0.0984, 0.6586], ["Br", "8b", 0.0694, 0.3989, 0.1553], ["Br", "8b", 0.1492, 0.1117, 0.8619], ["Br", "8b", 0.2096, 0.3747, 0.3831]], "relaxed_in": "r²SCAN+rVV10", "starting_structure": "a calculated one from the Alexandria database"}, "values": {"mean_charges_e": {"Li": 0.91, "Sr": 1.6, "Br": -0.85}, "mean_basin_volumes_Å3": {"Li": 4.2, "Sr": 19.7, "Br": 43.2}}, "ground_state": {"method": "r²SCAN+rVV10", "program": "our DFT code", "energy_above_hull_meV_per_atom": 75, "magnetic_order": "none"}, "run_times": {"this_property": ["Our DFT code, r²SCAN+rVV10 single point with Bader charges (24 atoms, 75 k-points): 16 s on 16 vCPUs (AMD EPYC)."]}}